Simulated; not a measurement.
{"film": "amorphous In–Zn oxide (In:Zn = 1:2)", "defect": "one added F", "series": "Added F atoms in amorphous In–Zn oxide (In:Zn = 1:2), from site to site", "method": "Plane-wave PAW DFT in our DFT code, at the one k-point (¼, ¼, ¼) and at the film's own fixed lattice. r²SCAN found the structures, with the middle of a smooth cutoff at 330 eV in the searches and then at 540 eV. HSE06, DD-PBE0 and HISS are single points at those structures, at 510 eV. DD-PBE0 has 1/ε∞ = 0.249 of exact exchange, by the film's calculated ε∞, and HISS is a double range-separated hybrid. An even number of electrons was relaxed without spin, and then tested for a lower magnetic state in r²SCAN, but not in the hybrids. \"HSE06, relaxed\" is no single point, but has each structure converged again in HSE06. At each charge DFT relaxed starting structures about the site. Where a first round of those gave a form of the wanted sort, with an even number of electrons, a learned potential proposed more. The lowest form of that sort was taken, which needn't be the lowest in the cell. Where hops were searched, it then settled, step by step, into any lower minimum that it reaches with its charge kept, either over less than 0.2 eV or, if that minimum is no hop away, by a way no higher than its lowest hop. The film wasn't annealed about it. Only the ion F⁻ was searched, between the film's atoms or in the place of an O that it pushes out. The first starts lay within about 3.5 Å of the chosen O, and were followed wherever they relaxed to. A formation energy has the Fermi level at the same method's conduction edge, counts F from ½F₂ at rest, and has Kumagai and Oba's correction for a charge's images. The edges are from a 2×2×2 mesh through Γ. Electrons that spread over more than a quarter of the atoms are the band's, and give no value. Atoms' charges and spins, lengths and harmonic wavenumbers are r²SCAN's, the last with all but the defect's own atoms held. A free energy adds the ideal gases, those atoms' modes and an O₂'s spin states, less the chosen O's three modes for each O of the film that those atoms include or replace, and no other change in the film's vibrations or edges. To see whether the glass itself had relaxed, each of r²SCAN's forms was undone and relaxed, which can miss a gain. A form one hop away wasn't, and may include one. It's the end of a hop that was recorded, and others may end lower. In, Ga and Zn count as bonded to O, F or N within 2.65, 2.35 and 2.5 Å, and to Cl within 0.35 more. Two anions are bonded within 2.1 Å, or 2.3 with Cl. A metal's count of O leaves out an added O₂. Its bond to O is broken or made if it passes that length by 0.15 Å on both sides. Coordinates are in Å from the middle of the defect's anions, or from the O that has most of a lone hole, as are a form's distances to the chosen site and to other forms. The film's change leaves out any atom that is added or taken out, with its bonds.", "film's_making": "The film is modelled by 7 cubic, periodic and stoichiometric cells of 156 atoms, with no surface and no hydrogen of their own. A learned potential cooled each from a melt, at 10 K/ps from 1,900 to 700 K, at no pressure. 1 more of this film's cells was dropped for beginning to crystallise. r²SCAN relaxed the cells to zero pressure, though a cube keeps a shear stress of about 1 GPa, and aged them: it put a vacancy (neutral, and +2) or a proton at each O, or a hydride beside each metal atom, relaxed, undid that and relaxed again, and kept any form that was over 0.04 eV lower with no O–O or metal–metal bond. A wider search can still find lower ones. A sputtered or ALD film isn't made so, and its structure may differ.", "known_errors": "At 30 sites of ten such defects in three compositions, r²SCAN's search was repeated with up to twice the starts and other random shakes. Of their 55 forms, 51 kept their energy within 0.05 eV. The other four differed by 0.3 to 0.5 eV (20 to 35% of r²SCAN's mean gap), two each way, so a search can miss a lower form. In cells four times as large, relaxed again in r²SCAN at the lower cutoff and with no new search, 55 formation energies moved by 0.13 eV, and 39 levels by 0.12 (root mean squares; both about 9% of that gap). Those of charged added O, of two holes and of two trapped electrons moved by up to 0.5. At the same structures, 16 r²SCAN levels differed in VASP by 0.04 eV, and 47 formation energies by 0.08 (root mean squares; 3 and 6% of that gap).", "lab_check": "No energy or level of this defect in an amorphous film was compared with a measurement, so those and their trends with composition are unchecked. In crystals, the enthalpies of making ZnF₂ and GaF₃ from their metals' oxides and F₂, with O₂ given off, were compared with measured ones, at 298 K and with r²SCAN's harmonic modes. HSE06's were 2.5% off (0.05 eV for each F; a root mean square), within our bar of 0.2 eV, r²SCAN's and DD-PBE0's 3%, and HISS's 6%. HSE06's gap of amorphous InGaZnO₄ is 21% under measured ones, and DD-PBE0's and HISS's are 8 to 9% over.", "cell": {"atoms": "In24 Zn48 O84", "side_Å": 12.53, "film's_density_g/cm³": 6.17}, "site": "cell 2, site 96, an O that was chosen at random, apart from its cell's others", "cell's_gap_eV": {"r²SCAN": 0.82, "HSE06": 1.93, "DD-PBE0": 2.61, "HISS": 2.83, "HSE06, relaxed": 2.02}, "calculated_static_permittivity_in_the_correction": 14.1, "charges": [{"charge": "−1", "starting_structures": "45", "it_is": "a fluoride ion", "its_anions": [{"atom": "F", "its_metals_(and_how_many_O_each_has)": "Zn at 1.98 Å (4 O), Zn at 2.03 Å (3 O), In at 2.22 Å (4 O)", "Bader_charge_e": -0.79}], "from_the_chosen_site_Å": 3.26, "film's_change": {"furthest_move": "O by 0.75 Å", "move_over_0.5_Å": "1 O"}, "atoms_within_3.5_Å_xyz": "F 0.00 0.00 0.00; Zn -0.38 1.94 -0.17; Zn -0.73 -1.89 -0.19; In 1.06 0.29 1.93; O 0.49 1.77 -1.89; O 1.11 -2.39 -0.20; O -0.65 1.42 2.17; O -1.82 -1.45 1.39; O 2.50 1.12 0.72; Zn -2.23 0.24 2.36; O -2.37 2.25 -0.06; O 1.04 -1.61 2.82; O -2.18 0.03 -2.65", "its_own_atoms'_wavenumbers_cm⁻¹": [433, 285, 216], "formation_energy_eV": {"r²SCAN": -2.85, "HSE06": -2.87, "DD-PBE0": -3.18, "HISS": -3.65, "HSE06, relaxed": -2.89}, "of_which_the_images'_correction_in_r²SCAN_eV": 0.12, "to_add_for_a_free_energy_eV": {"against": "1 bar of F₂", "100 °C": 0.33, "250 °C": 0.46}}], "note_on_the_runs": "A run of rough relaxations has up to four, with the time of all and the steps of the longest.", "run_times": ["rough r²SCAN relaxations of a search, in our DFT code, 13 runs (156 to 157 atoms): 78 to 1,231 s each on 4 vCPUs (AMD EPYC, Intel Xeon).", "relaxations with a learned potential, and not DFT (157 atoms): 7 s on one shared H100.", "r²SCAN relaxation and single point, in our DFT code, 2 runs (156 to 157 atoms): 129 to 173 s each on 8 vCPUs (AMD EPYC).", "single points in HSE06, DD-PBE0, HISS, with the search for lower states, in our DFT code, 2 runs (156 to 157 atoms): 40 to 64 s each on one H100.", "HSE06 relaxation and single point, in our DFT code, 2 runs (156 to 157 atoms): 24 to 25 s each on one H100.", "r²SCAN force constants by finite differences, in our DFT code, 2 runs (156 to 157 atoms): 189 to 521 s each on 8 vCPUs (AMD EPYC, Intel Xeon).", "the molecule F₂ in each method, with its modes, in our DFT code (2 atoms): 186 s on 8 vCPUs (AMD EPYC).", "rough r²SCAN relaxations of a search, in our DFT code (156 atoms): 37 s on 8 vCPUs (AMD EPYC).", "single points in r²SCAN, HSE06, DD-PBE0, HISS, with the search for lower states, in our DFT code (156 atoms): 104 s on one H100.", "single points in HSE06, with the search for lower states, in our DFT code (156 atoms): 34 s on one H100."]}